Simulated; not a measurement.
{"material": "amorphous Si₅₈B₄₂ oxynitride with 18% N", "nominal_atomic_percent": {"B": 15.9, "N": 11.19, "O": 50.97, "Si": 21.95}, "how_its_cells_were_made": "The learned potential PET-MAD-S 1.6 cooled 6 melts of about 99 atoms (starting temperature 3700 to 4400 K) at 100 to 120 K/ps, with its pressure corrected to DFT's, to 45% of their starting temperature, and then to 300 K in a few ps. VASP, in r²SCAN+rVV10 without spin, then relaxed each glass's atoms and volume at 0 K. Springs kept the hot anions from pairing. So fast a quench leaves more disorder than a real glass has, and the composition may really crystallise or unmix.", "cell": "Number 1 of 6. One cell's values scatter about the glass's.", "atoms_in_the_cell": {"B": 15, "N": 11, "O": 50, "Si": 22}, "structure": {"method": "A learned potential's quench, last relaxed in r²SCAN+rVV10 by our DFT code.", "cubic_cell_side_angstrom": 10.878, "positions_angstrom": {"B": [[3.67, 7.64, 1.4], [1.06, 10.54, 1.37], [8.81, 3.78, 1.75], [9.84, 0.29, 4.76], [0.29, 9.97, 6.41], [7.56, 0.19, 8.58], [4.35, 4.18, 4.08], [0.79, 9.01, 10.37], [9.64, 1.64, 9.35], [10.34, 5.61, 7.49], [9.08, 9.08, 8.02], [6.55, 8.75, 8.03], [6.89, 2.88, 0.16], [9.45, 5.37, 5.36], [5.46, 2.58, 5.67]], "N": [[6.28, 3.21, 9.69], [10.25, 9.44, 7.35], [5.98, 8.36, 9.27], [4.31, 7.8, 0.1], [9.56, 2.7, 2.25], [2.99, 10.46, 4.28], [0.38, 6.61, 7.24], [9.64, 4.29, 4.45], [1.79, 3.19, 9.66], [1.52, 10.13, 0.05], [7.7, 3.91, 0.83]], "O": [[5.32, 3.72, 4.92], [6.59, 1.71, 0.79], [7.2, 10.84, 2.73], [0.78, 2.6, 3.88], [9.39, 10.12, 3.99], [1.49, 9.35, 6.35], [3.18, 1.44, 0.13], [5.62, 9.89, 4.7], [5.96, 7.23, 4.56], [8.61, 6.72, 0.33], [4.64, 5.22, 3.27], [9.28, 1.53, 4.62], [10.68, 7.14, 2.27], [5.79, 10.13, 0.68], [3.79, 8.25, 5.74], [2.19, 0.74, 8.61], [10.86, 0.15, 5.62], [10.31, 2.18, 8.33], [4.05, 3.98, 0.12], [9.24, 5.28, 6.69], [8.64, 0.72, 9.13], [6.2, 2.73, 6.85], [10.51, 4.73, 8.6], [3.1, 3.65, 4.05], [6.22, 8.4, 6.81], [9.14, 5.11, 2.1], [4.15, 2.44, 8.29], [9.23, 7.94, 8.71], [4.67, 5.66, 9.0], [1.57, 3.04, 7.27], [1.1, 8.48, 9.18], [6.32, 0.71, 8.51], [9.69, 6.54, 4.58], [4.87, 0.82, 2.74], [1.7, 7.98, 4.13], [2.04, 3.39, 1.62], [0.73, 0.98, 1.59], [4.92, 1.39, 5.33], [0.79, 9.6, 2.32], [6.19, 5.75, 10.73], [9.93, 2.01, 10.62], [6.8, 6.27, 2.27], [10.53, 8.56, 0.14], [4.47, 7.63, 2.49], [3.99, 10.21, 9.68], [9.29, 0.07, 1.35], [0.93, 5.13, 3.14], [2.31, 7.59, 1.51], [7.72, 9.72, 8.1], [8.55, 8.63, 2.01]], "Si": [[10.1, 1.45, 1.24], [9.57, 7.77, 1.11], [7.58, 5.65, 1.0], [1.74, 3.7, 3.18], [2.69, 3.01, 0.21], [6.07, 0.48, 1.73], [5.35, 8.48, 5.41], [5.03, 9.28, 10.44], [5.5, 6.58, 3.17], [5.77, 2.25, 8.32], [5.21, 4.49, 10.02], [2.52, 9.11, 5.08], [5.24, 6.93, 9.88], [0.51, 3.43, 8.52], [0.02, 7.93, 8.05], [2.67, 0.18, 10.06], [10.04, 2.78, 3.95], [1.22, 8.07, 2.63], [10.24, 5.58, 3.36], [4.5, 0.19, 4.26], [8.62, 10.13, 2.57], [2.55, 2.31, 8.34]]}}, "density": {"method": "The volume that VASP's r²SCAN+rVV10 gave after the learned potential's quench.", "known_error": "It was 4% from the measured density (root mean square) in 45 oxide glasses and dense films.", "g_per_cm3": 2.24}, "thermal_conductivity": {"method": "Calculated by the harmonic theory of Allen and Feldman, in r²SCAN+rVV10 without spin, by our plane-wave PAW DFT code. That relaxed the cell's atoms again at its volume, to 0.003 eV/Å, and found its force constants by perturbation theory, at 500 eV and Γ. They were interpolated to 4×4×4 wavevectors, with the long-ranged forces of the Born charges. A mode's diffusivity sums its couplings to the others by the heat flux, and we gave that sum's delta function a Gaussian's standard deviation of 1.9 meV, which is four spacings of the lower half of the modes. The modes have Bose–Einstein statistics, and the structure is frozen at every temperature. Anharmonicity, the long free paths of sound waves, any electrons' heat and a film's interfaces are left out.", "known_error": "It usually reads low, and it failed its check on films. For about 55 bulk oxide glasses at room temperature, it gave a median 0.8 of the measured value, and 0.65 to 1.1 for eight in ten. About a quarter of those were measured as diffusivities, which we multiplied by our own heat capacities. For 19 oxide and nitride films the median was 0.8 too, but that range was 0.5 to 1.6, and it predicted the changes between one laboratory's films no better than assuming none. In–Zn and In–Ga–Zn oxides read 0.45 to 0.75, and no oxide of Hf or Zr could be checked. Other temperatures are nearly unchecked, and the cold values can be much lower still, as Si₃N₄'s was at 100 K.", "at_300_k_w_per_m_k": 0.814, "along_x_y_and_z_at_300_k_w_per_m_k": [0.839, 0.92, 0.683], "by_temperature_w_per_m_k": {"100 K": 0.377, "150 K": 0.536, "200 K": 0.654, "250 K": 0.744, "300 K": 0.814, "400 K": 0.916, "500 K": 0.983, "600 K": 1.03}}, "dielectric_response": {"method": "Perturbation theory in r²SCAN+rVV10 by our DFT code, on a shifted 2×2×2 mesh, with the ions' part from the harmonic modes at Γ. One soft mode can dominate that part in a cell.", "known_error": "These weren't themselves checked against measurements. In 356 oxide cells both constants were a median 2% above those of a method in VASP, whose static constant erred by about 25% against measured oxides. That one was 1.6 to 1.8 times too high for five of nine films with much La or Zr, and only 0.4 to 0.6 of the four highest measured constants, those of Nb₂O₅, SrTa₂O₆, LaLuO₃ and a bismuth borate.", "electronic_dielectric_constant": 2.43, "static_dielectric_constant": 4.49, "mean_born_charges_e": {"B": 2.21, "N": -1.89, "O": -1.65, "Si": 3.19}}, "run_times": ["r²SCAN+rVV10 relaxation, perturbation theory with a field and Allen–Feldman sums in our DFT code (98 atoms): 334 s on 16 vCPUs (AMD EPYC)."]}